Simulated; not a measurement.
{"formula": "AlSbTe3", "space_group": "P2_1/m", "property": "refractive index and optical absorption", "method": {"name": "r²SCAN+rVV10 by independent particles, moved to HSE06's gap, without excitons, local fields, phonons or spin–orbit coupling", "program": "dft"}, "notes": ["Coordinates of k are in the reciprocal axes of the conventional cell.", "The remaining notes are on the crystal's structure and ground state.", "Without spin–orbit coupling, a narrow gap in r²SCAN+rVV10 of a compound of Sb, Te, Hg or Tl can be too wide as well as too narrow."], "caution": "Some of these results are doubtful; see the notes after them.", "structure": {"cell": {"a": 8.065, "b": 4.054, "c": 10.854, "beta": 92.08}, "sites": [["Al", "2e", 0.046, 0.25, 0.3838], ["Sb", "2e", 0.2884, 0.25, 0.9284], ["Te", "2e", 0.4933, 0.25, 0.1766], ["Te", "2e", 0.7756, 0.25, 0.521], ["Te", "2e", 0.9976, 0.25, 0.1515]], "relaxed_in": "r²SCAN+rVV10", "starting_structure": "a calculated one from the Alexandria database"}, "values": {"refractive_index_at_589_nm": null, "onset_of_direct_absorption_at_1_per_μm_eV": null}, "ground_state": {"method": "r²SCAN+rVV10", "program": "dft", "energy_above_hull_meV_per_atom": 113, "magnetic_order": "none"}, "notes_on_the_results": {"notes": ["The unshifted direct gap is under 0.15 eV. The dipoles grow as one over that gap, and a shift doesn't shrink them, so the absorption near the edge can be far too high. So none of the figures in these notes is given as a value.", "Optical spectrum by independent particles, in the DFT code with r²SCAN+rVV10, without excitons, local fields, phonons or spin–orbit coupling. Every transition is moved up by 0.22 eV, which makes the least direct gap 0.35 eV, as in HSE06. The band gap in HSE06 is 0.27 eV, and without phonons nothing is absorbed between the two.", "The transition across r²SCAN+rVV10's least direct gap, at a point near k = (0.01, 0, −0.39), is forbidden or nearly so: its Kane energy 2|p|²/m is under 0.01 eV. The first one at that point whose mean Kane energy is 1 eV or more lies 0.78 eV higher.", "Averaged over polarisations, absorption reaches 1 per μm (10⁴ cm⁻¹) at 1.06 eV, which is 0.79 eV above the band gap of 0.27 eV, and 10 per μm at 1.63 eV. At 589 nm (2.10 eV) it is 40 per μm. Direct absorption that is under 1 per μm, but can still matter in a thick piece, begins at the least direct gap of 0.35 eV.", "Some polarisation reaches 1 per μm at 1.05 eV, and at 1.42 eV all of them do, a spread of 0.37 eV. The first polarisation lies nearly perpendicular to the bc plane and the last at 11° from c, 84° apart.", "Up to 7 eV, the mean ε₂, smoothed by 0.1 eV, has peaks of 16 at 2.0 eV and 14 at 3.1 eV.", "With the ions held, the mean permittivity is 12.93 in the static limit, for a long-wave index of 3.60 and a birefringence of 0.922. At 589 nm the mean refractive index is 3.73 (3.72 at 35° from a, 3.90 along b and 3.70 at 33° from c), with a birefringence of 0.203. That photon's energy lies above the direct gap, so the index there is the real part of a complex one, and can change fast with the wavelength. The mean index doesn't rise from 656 nm to 486, where it is 4.66 and 3.44, so it has no Abbe number.", "Sunlight (AM1.5G) offers 69.0 mA/cm² above the band gap of 0.27 eV, of which a film 500 nm thick on a mirror, with no reflection at its front, absorbs 46.6 by direct transitions. With only the radiative loss of a perfect absorber with that gap, the film's efficiency would be 2.3%.", "The shift exceeds the gap that it corrects, so the strength of the absorption near the edge is uncertain. Local fields would lower the index and the absorption most for light polarised perpendicular to its layers. If p, d or f levels of Sb and Te form a band edge, spin–orbit coupling mixes them, which can brighten a weak or forbidden transition, though not one that parity forbids, and can shrink the spread between polarisations.", "The remaining notes are on the crystal's structure and ground state.", "Spin–orbit coupling takes the ground state's density of states at the Fermi level from 0.00 to 0.05 per eV per atom."], "on_the_method": {"known_error": "Our tests don't cover a spectrum that fails its checks."}}, "run_times": {"this_property": ["HSE06 single point with band energies, 4 runs (10 atoms, 48 k-points): from 22 s (bands at 6 k-points) to 37 s (bands at 10 k-points) on 16 vCPUs (AMD EPYC), summing to 2.1 min.", "r²SCAN+rVV10 single point with independent-particle optics (10 atoms, 100 k-points, 50-point k-mesh for the optics, 127 bands, k·p interpolation between the k-points): 62 s on 4 vCPUs (AMD EPYC).", "r²SCAN+rVV10 single point with independent-particle optics (10 atoms, 100 k-points, 1 k-point for the optics, 14 empty bands): 34 s on 4 vCPUs (AMD EPYC).", "Together these used 40 vCPU-minutes."]}}